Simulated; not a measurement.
{"title": "I• breaking the last Si–Ge back bond of (*Ge)SiI₃, from the Si side, on Ge(111), with one H on each top Ge atom", "sort": "a radical's attack on the last back bond", "process": "chemical etching, by neutral molecules or atoms in a vacuum, with no ions, light or solvent", "equation": "(*Ge)SiI₃ + I(g) → *Ge• + SiI₄(g)", "notation": "A star marks an atom that is bound to the rest of the solid, a dot a dangling bond, and (g) one molecule or atom in the gas.", "surface": "Ge(111), with one H on each top Ge atom. In place of one H, a further Si atom with I, I and I was bound to the surface.", "molecules": ["I, iodine atom"], "series": [{"series": "A radical breaks one of a surface atom's bonds (the surface: Ge(111), with one H on each top Ge atom; the site: 1; the bond: to *Ge (a back bond); the atom's end groups: I₃; the atom's bonds to the solid: 1; the atom that the radical attacks: the reacting one; the added atom: Si)", "what_changes": "the etchant", "here": "I"}, {"series": "A radical breaks one of a surface atom's bonds (the etchant: X; the surface: Ge(111), with one H on each top Ge atom; the site: 1; the bond: to *Ge (a back bond); the atom's end groups: X₃; the atom's bonds to the solid: 1; the atom that the radical attacks: the reacting one; the added atom: Si)", "what_changes": "the halogen X", "here": "I"}], "method": {"slab": "The slab was cut from the bulk crystal, with 3 bilayers and an H-capped back. The lowest bilayer and its H are held. For this record DFT relaxed all but the 27 held atoms of the slab's 75 (Ge₅₄SiH₁₇I₃), in a periodic cell of 12.00 by 12.00 Å at 120° (1.25 nm²) that is 30 Å high.", "dft": "Plane-wave PAW DFT, with a cutoff of 510 eV (around which the plane waves fade out), a 2×2 mesh of k-points shifted from Γ by 0.5 and 0.5 of a step, Gaussian smearing of 0.01 eV and a dipole correction. Each gas is one molecule in a box, at the same cutoff. Structures were converged on r²SCAN+rVV10's own forces, to 0.03 eV/Å unless a doubt says otherwise, by our optimiser, in which a learned potential only chooses the next point. Each energy is then a single point with a search for lower electronic states, magnetic ones included. The values in HSE06-D3(BJ), rev-vdW-DF2 and RPBE are such single points on r²SCAN+rVV10's structures, and not those methods' own minima or saddles. RPBE has no dispersion term, so can put a state that dispersion binds, as it does a large adsorbed molecule, far too high.", "search": "Paths were searched with the potential PET-MAD (PET-MAD-S 1.6, learned from r²SCAN without spin), with D3(BJ) added. From 1 choice of reacting atoms it relaxed 95 poses with the bonds half made, tried to climb from 1 of them to saddles, and drove the bonds from 10 other starts, and found 10 paths, repeats included. 2 of the lowest paths were then tried in DFT. The record gives one that runs downhill from the gas if there is one, and otherwise the lowest, preferring those without side reactions. Each saddle has a negative curvature in DFT, and was followed down on both sides. A lower path, or another reaction altogether, may exist. Any barrier between the gas and the path's start wasn't searched for in DFT. Beside those counts, a second search from 21 new starts, with another learned potential, offered DFT one further path. The path that is given came from it. Paths that begin after some other reaction were refused. The lowest product was also sought by a second search, from new starts. DFT also relaxed an adsorbed form that an earlier search had met on this surface, for this step or another. That gave the adsorbed complex, in which the gas lies 6.8 Å from the nearest of the surface's reacting atoms. In a further try DFT led the etchant to the bond along 5 open lines, which PET-MAD had helped to choose. On a line, one of the etchant's atoms was held near points 0.2 Å apart while the rest relaxed roughly, and was then let go. Saddles were sought freely from the humps of any line that ended as asked. Of 5 starts, 5 gave the step's new bonds with no other change, and none took the etchant to another atom or bond. That gave no sound path that is over 0.1 eV lower.", "zero_point_terms": "They are harmonic, from the vibrations of 10 atoms at and around the reacting bonds, with all the others held.", "warnings": "The optimiser's points go through the program's interface for dynamics, which can warn of a trajectory's energy whenever the search jumps to an unrelated structure. A real change of electronic state at a given structure shows against its single point, and is then listed as a doubt."}, "known_errors": ["For five abstractions of H from silanes and germane by H or Br atoms in the gas, whose measured activation energies are 0.03 to 0.22 eV, r²SCAN+rVV10 and HSE06-D3(BJ) gave no barrier, and CCSD(T) on r²SCAN+rVV10's paths was 67% too low, so all missed our mark. The highest step of one atom's removal didn't predict the measured activation energies of eight whole etches of Si and SiO₂, and missed our mark. Three of those, all by halogens or their atoms, had a stage for which no path to a stable product was found, and the other five were off by 0.8 eV on average (about 80%).", "In a random 44 steps with a whole barrier, a harder search from another seed moved that by a mean 0.04 eV (3%), and lowered no highest saddle by over 0.05 eV, but in two it found only a barrier 0.3 or 0.5 eV (5 or 48%) higher. Of eight with a partial or stray path, it lowered one by 1.05 eV (75% of those barriers' mean). Of 11 with no barrier, it gave a saddle in one. ", "Energies are electronic ones, extrapolated to no smearing, with no zero-point, thermal or entropy terms and no spin–orbit coupling. They hold for this slab and coverage, and the slab's size wasn't varied for this case.", "A radical's barrier depends on the side from which it comes, and even a harder search can miss the best side. "], "doubts": ["Semilocal DFT spreads an unpaired electron too widely, which usually lowers a radical's barriers, and can remove them.", "Spin–orbit coupling is left out. It lowers a free halogen atom more than a bound one, so energies from the gas are too low, slightly for Cl and most for I.", "Some of these results are doubtful; see the notes after them."], "reacting_bonds": {"mechanism_searched": "The radical binds to the reacting Si atom, and the bond parts. An attack on the bond's other atom is another step.", "site_and_mechanism": "directly", "bonds_to_form": ["Si72–I76"], "bonds_to_break": ["Si72–Ge46"]}, "outcome": "One saddle was found on the path. In the adsorbed complex I76 is partly bonded to H68, at 1.90 Å. That counts as adsorption, since Ge51–H68 only stretches from 1.54 to 1.72 Å.", "values": [{"quantity": "barrier", "definition": "The energy of the saddle less that of the adsorbed complex. The path itself starts 0.38 eV above the latter, and no barrier between those two was calculated.", "eV": {"r²SCAN+rVV10": 0.94, "HSE06-D3(BJ)": 1.13, "rev-vdW-DF2": 0.79, "RPBE": 0.84}, "agreement": "The slab's 3 methods with dispersion span 0.34 eV, or 36% of r²SCAN+rVV10's value.", "zero_point_term_to_add_eV": {"r²SCAN+rVV10": 0.06}}, {"quantity": "saddle's energy from the gas", "definition": "The energy of the saddle less that of the reactants apart. It's negative where the saddle lies below the gas's level.", "eV": {"r²SCAN+rVV10": 0.14, "HSE06-D3(BJ)": 0.28, "rev-vdW-DF2": -0.09, "RPBE": 0.38}, "agreement": "The slab's 3 methods with dispersion disagree on the sign, and span 0.37 eV, or 264% of r²SCAN+rVV10's value. RPBE, without dispersion, has the same sign as r²SCAN+rVV10.", "zero_point_term_to_add_eV": {"r²SCAN+rVV10": -0.01}}, {"quantity": "reverse barrier", "definition": "The energy of the saddle less that of the path's end.", "eV": {"r²SCAN+rVV10": 0.85, "HSE06-D3(BJ)": 0.71, "rev-vdW-DF2": 1.02, "RPBE": 1.57}, "agreement": "The slab's 3 methods with dispersion span 0.31 eV, or 36% of r²SCAN+rVV10's value.", "zero_point_term_to_add_eV": {"r²SCAN+rVV10": 0.0}}, {"quantity": "largest rise", "definition": "Each method's own largest rise from one state to a later one, between the reactants and the products, among the states that it calculated. In r²SCAN+rVV10 it's from the adsorbed complex to the saddle.", "eV": {"r²SCAN+rVV10": 0.94, "HSE06-D3(BJ)": 1.16, "rev-vdW-DF2": 0.79, "RPBE": 0.84}, "agreement": "The slab's 3 methods with dispersion span 0.37 eV, or 39% of r²SCAN+rVV10's value.", "zero_point_term_to_add_eV": {"r²SCAN+rVV10": 0.06}}, {"quantity": "adsorption energy", "definition": "The energy of the adsorbed complex less that of the reactants apart. It's negative where the gas binds, before it reacts. Only places near the reacting sites were searched.", "eV": {"r²SCAN+rVV10": -0.79, "HSE06-D3(BJ)": -0.84, "rev-vdW-DF2": -0.88, "RPBE": -0.46}, "agreement": "The slab's 3 methods with dispersion agree on the sign, and span 0.09 eV, or 11% of r²SCAN+rVV10's value. RPBE, without dispersion, has the same sign as r²SCAN+rVV10.", "zero_point_term_to_add_eV": {"r²SCAN+rVV10": -0.07}}, {"quantity": "reaction energy", "definition": "The energy of the products apart less that of the reactants apart. It's negative where the step releases energy. The surface after was relaxed from this path's end, and may not be in its lowest form.", "eV": {"r²SCAN+rVV10": -0.3, "HSE06-D3(BJ)": 0.32, "rev-vdW-DF2": -0.7, "RPBE": -1.45}, "agreement": "The slab's 3 methods with dispersion disagree on the sign, and span 1.02 eV, or 340% of r²SCAN+rVV10's value. RPBE, without dispersion, has the same sign as r²SCAN+rVV10.", "zero_point_term_to_add_eV": {"r²SCAN+rVV10": -0.01}}, {"quantity": "reaction energy to the lowest product found", "definition": "The same equation's energy, to the lowest product of a separate search over sites and conformers, which a learned potential proposed and DFT relaxed. No path to that product was calculated. This case's series take this value. Its route or site: directly. In it Ge46 is bonded to Ge39, Ge40 and Ge37. r²SCAN+rVV10 chose that product, and in rev-vdW-DF2 and RPBE the record's other one is lower.", "eV": {"r²SCAN+rVV10": -0.35, "HSE06-D3(BJ)": 0.08, "rev-vdW-DF2": -0.41, "RPBE": -1.17}, "agreement": "The slab's 3 methods with dispersion disagree on the sign, and span 0.49 eV, or 140% of r²SCAN+rVV10's value. RPBE, without dispersion, has the same sign as r²SCAN+rVV10."}, {"quantity": "reaction energy before anything leaves", "definition": "The energy of the path's end less that of the reactants apart.", "eV": {"r²SCAN+rVV10": -0.71, "HSE06-D3(BJ)": -0.42, "rev-vdW-DF2": -1.11, "RPBE": -1.19}, "agreement": "The slab's 3 methods with dispersion agree on the sign, and span 0.69 eV, or 97% of r²SCAN+rVV10's value. RPBE, without dispersion, has the same sign as r²SCAN+rVV10.", "zero_point_term_to_add_eV": {"r²SCAN+rVV10": 0.0}}, {"quantity": "desorption energy of what leaves", "definition": "The energy of the products apart less that of the path's end. It includes the surface's relaxation afterwards, and no barrier to it was searched for.", "eV": {"r²SCAN+rVV10": 0.41, "HSE06-D3(BJ)": 0.74, "rev-vdW-DF2": 0.41, "RPBE": -0.26}, "agreement": "The slab's 3 methods with dispersion agree on the sign, and span 0.33 eV, or 80% of r²SCAN+rVV10's value. RPBE, without dispersion, has the opposite sign to r²SCAN+rVV10.", "zero_point_term_to_add_eV": {"r²SCAN+rVV10": 0.0}}], "notes": ["HSE06-D3(BJ)'s values are less sure, since the program warned of the saddle (gap may close, unstable filling)."], "states": {"about": "All of these are r²SCAN+rVV10's, unless a key names another method. An atom's number is its place in the cell, and a bonded neighbour is any atom within about 1.3 times the sum of the covalent radii, which at a saddle can be a mere contact. Energies count from the surface before the step, with any arriving gas far away. An imaginary wavenumber is from DFT's curvature along a direction that the optimiser's model gave, so its size is a lower limit. Stiff vibrations are the harmonic ones above 1300 cm⁻¹, of the atoms around the reacting bonds alone. Bader's charges are left out where their basins were doubtful, and on a slab with covalent bonds between like atoms, where their signs can mislead. Löwdin's are on another scale, and are too positive by the electrons that their orbitals miss, as their mean shows. Atoms' moments are Hirshfeld's. A slab's gap and edges are those of the whole thin slab at its k-points, surface states and underside included, so they aren't the material's own. Those points omit Γ, so they can overstate even the slab's gap, and serve only to compare states. Where a molecule has no bound empty level, its LUMO is a state of its box. The dipole is the whole cell's, and is positive where its positive end is on top.", "in_order": [{"state": "the surface before the step", "is": "a minimum", "lengths_Å": {"Si72–Ge46": 2.42}, "stiff_vibrations_per_cm": [2020], "bonded_neighbours_Å": {"Ge46": "Si72 2.42, Ge39 2.46, Ge40 2.46, Ge37 2.46", "Si72": "Ge46 2.42, I73 2.46, I75 2.46, I74 2.46"}, "loewdin_charges_e": {"Ge46": -0.01, "Si72": 0.41, "mean of all atoms": 0.03}, "gap_eV": {"r²SCAN+rVV10": 1.48, "HSE06-D3(BJ)": 1.83}, "band_edges_from_the_vacuum_eV": {"r²SCAN+rVV10": {"highest_filled": -4.92, "lowest_empty": -3.43}, "HSE06-D3(BJ)": {"highest_filled": -5.11, "lowest_empty": -3.28}}, "dipole_e_Å": -0.15}, {"state": "the arriving gas", "is": "an atom of I", "bonded_neighbours_Å": {"I76": "none"}, "loewdin_charges_e": {"I76": 0.01, "mean of all atoms": 0.01}, "moments_muB": {"molecule": 1.0, "I76": 1.0}}, {"state": "the adsorbed complex", "is": "a minimum off the path, the lowest that was found with the gas whole, which may lie at another site", "energy_eV": -0.79, "lengths_Å": {"I76–H68": 1.9, "I76–Ge51": 3.62}, "bonded_neighbours_Å": {"Ge51": "H68 1.72, Ge45 2.43, Ge41 2.43, Ge42 2.43", "H68": "Ge51 1.72, I76 1.90", "I76": "H68 1.90"}, "loewdin_charges_e": {"Ge51": 0.11, "H68": 0.0, "I76": -0.19, "mean of all atoms": 0.03}, "moments_muB": {"cell": 1.0, "I76": 0.44, "Ge51": 0.24}, "gap_eV": {"r²SCAN+rVV10": 0.21, "HSE06-D3(BJ)": 0.56}, "dipole_e_Å": -0.43, "other_bonds_since_the_reactants": "H68–I76 formed"}, {"state": "the path's start", "is": "a minimum", "energy_eV": -0.42, "lengths_Å": {"Si72–I76": 4.28, "Si72–Ge46": 2.42}, "other_bonds_since_the_reactants": "I73–I76 formed"}, {"state": "the saddle", "is": "a saddle", "energy_eV": 0.14, "lengths_Å": {"Si72–I76": 3.11, "Si72–Ge46": 2.5}, "angles_deg": {"Ge46–Si72–I76": 176}, "imaginary_wavenumber_per_cm": 128, "stiff_vibrations_per_cm": [2027], "bonded_neighbours_Å": {"Ge46": "Ge37 2.48, Ge40 2.48, Ge39 2.48, Si72 2.50", "Si72": "I74 2.46, I75 2.46, I73 2.48, I76 3.11, Ge46 2.50", "I76": "Si72 3.11"}, "loewdin_charges_e": {"Ge46": -0.01, "Si72": 0.41, "I76": -0.28, "mean of all atoms": 0.03}, "moments_muB": {"cell": 0.91, "I76": 0.37}, "gap_eV": {"r²SCAN+rVV10": 0.01, "HSE06-D3(BJ)": 0.01}, "dipole_e_Å": -0.98}, {"state": "the path's end", "is": "a minimum", "energy_eV": -0.71, "lengths_Å": {"Si72–I76": 2.44, "Si72–Ge46": 4.24}, "stiff_vibrations_per_cm": [2017], "bonded_neighbours_Å": {"Ge46": "Ge37 2.49, Ge39 2.52, Ge40 2.52", "Si72": "I76 2.44, I74 2.44, I73 2.44, I75 2.44", "I76": "Si72 2.44"}, "loewdin_charges_e": {"Ge46": -0.12, "Si72": 0.49, "I76": -0.04, "mean of all atoms": 0.03}, "gap_eV": {"r²SCAN+rVV10": 0.0, "HSE06-D3(BJ)": 0.0}, "dipole_e_Å": -0.19}, {"state": "the surface after the step", "is": "a minimum", "stiff_vibrations_per_cm": [2030], "bonded_neighbours_Å": {"Ge46": "Ge37 2.49, Ge40 2.52, Ge39 2.52"}, "loewdin_charges_e": {"Ge46": -0.1, "mean of all atoms": 0.03}, "gap_eV": {"r²SCAN+rVV10": 0.0, "HSE06-D3(BJ)": 0.0}, "dipole_e_Å": -0.22}, {"state": "the leaving gas", "is": "a molecule of SiI₄", "lengths_Å": {"Si72–I76": 2.44}, "bonded_neighbours_Å": {"Si72": "I75 2.44, I76 2.44, I74 2.44, I73 2.44", "I76": "Si72 2.44"}, "loewdin_charges_e": {"Si72": 0.5, "I76": -0.05, "mean of all atoms": 0.06}, "homo_lumo_gap_eV": {"r²SCAN+rVV10": 3.63, "HSE06-D3(BJ)": 4.26}}]}, "structures": {"about": "Positions in Å of the reacting groups and the atoms that hold them, with the vacuum along +z. The minima and saddles are r²SCAN+rVV10's. The slab is periodic in its plane, so two bonded atoms may be printed a cell apart.", "the path's start": "Ge37 1.99 8.09 14.10; Ge39 4.00 4.60 14.10; Ge40 6.02 8.09 14.10; Ge46 4.01 6.92 14.90; Si72 3.98 6.94 17.32; I73 6.00 5.77 18.22; I74 4.03 9.19 18.28; I75 2.05 5.77 18.28; I76 5.25 6.21 21.34", "the saddle": "Ge37 2.04 8.06 14.17; Ge39 4.01 4.65 14.16; Ge40 5.98 8.06 14.16; Ge46 4.01 6.92 15.15; Si72 4.01 6.92 17.66; I73 6.14 5.69 17.98; I74 3.99 9.36 17.99; I75 1.89 5.72 17.99; I76 4.22 6.81 20.75", "the path's end": "Ge37 2.14 8.00 14.11; Ge39 4.02 4.75 14.11; Ge40 5.89 8.00 14.11; Ge46 4.00 6.92 15.38; Si72 4.00 6.94 19.62; I73 6.01 5.77 18.85; I74 4.01 9.23 18.79; I75 2.01 5.78 18.82; I76 3.98 6.97 22.06"}, "notes_on_the_results": {"doubts": ["In the path's end and the surface after the step the total moment doesn't fit the number of electrons, since levels are partly filled over the k-points. That is no true spin state of one reacting site."]}, "run_times": ["relaxations with the learned potential PET-MAD and D3(BJ) (75 atoms): 33 s on 8 vCPUs (AMD EPYC).", "r²SCAN+rVV10 relaxation, with the learned potential PET-MAD choosing the steps, 9 runs (71 to 76 atoms): 100 to 3,159 s each on 16 vCPUs (AMD EPYC, Intel Xeon).", "r²SCAN+rVV10 single point, with a search for lower electronic states, 12 runs (71 to 76 atoms): 163 to 1,622 s each on 16 vCPUs (AMD EPYC, AMD EPYC 9755, Intel Xeon, Intel Xeon 6975P-C).", "search for the step's paths with the learned potential PET-MAD and D3(BJ) (76 atoms): 534 s on 16 vCPUs (AMD EPYC).", "starts for a second search with the learned potential PET-MAD and D3(BJ) (76 atoms): 144 s on 8 vCPUs (AMD EPYC).", "searches for saddles and their ends with a learned potential, and not DFT (76 atoms): 12 s on one shared H100.", "single points on a second search's paths with the learned potential PET-MAD and D3(BJ) (76 atoms): 46 s on 4 vCPUs (AMD EPYC).", "r²SCAN+rVV10 relaxation of a molecule in the DFT code, with the learned potential PET-MAD choosing the steps, 3 runs (1 to 5 atoms): 24 to 49 s each on 8 vCPUs (AMD EPYC).", "r²SCAN+rVV10 single point of a molecule in the DFT code, with a search for lower electronic states, 3 runs (1 to 5 atoms): 30 to 74 s each on 8 vCPUs (AMD EPYC).", "r²SCAN+rVV10 search for saddles and their ends in the DFT code, with the learned potential PET-MAD choosing the steps (76 atoms): 4,319 s on 16 vCPUs (AMD EPYC).", "search for the lowest product with the learned potential PET-MAD and D3(BJ) (76 atoms): 74 s on 16 vCPUs (AMD EPYC).", "first guesses at the step's saddles with the learned potential PET-MAD and D3(BJ) (76 atoms): 90 s on 16 vCPUs (AMD EPYC).", "relaxations with a learned potential, and not DFT (71 atoms): 3 s on one shared H100.", "checks of the proposed structures with the learned potential PET-MAD and D3(BJ) (76 atoms): 23 s on 8 vCPUs (Intel Xeon).", "rev-vdW-DF2 single point, with a search for lower electronic states, 2 runs (71 to 75 atoms): 77 to 218 s each on 16 vCPUs (AMD EPYC, Intel Xeon).", "RPBE single point, with a search for lower electronic states, 2 runs (71 to 75 atoms): 85 to 150 s each on 16 vCPUs (AMD EPYC).", "HSE06-D3(BJ) single point, with a search for lower electronic states, 2 runs (71 to 75 atoms): 21 to 23 s each on one H100.", "rev-vdW-DF2 single point of a molecule in the DFT code, with a search for lower electronic states, 2 runs (1 to 5 atoms): 20 to 57 s each on 8 vCPUs (AMD EPYC).", "RPBE single point of a molecule in the DFT code, with a search for lower electronic states, 2 runs (1 to 5 atoms): 13 to 26 s each on 8 vCPUs (AMD EPYC).", "HSE06-D3(BJ) single point of a molecule in the DFT code, with a search for lower electronic states, 2 runs (1 to 5 atoms): 31 to 38 s each on 8 vCPUs (AMD EPYC).", "rev-vdW-DF2 single points on 4 structures in the DFT code, with a search for lower electronic states (76 atoms): 1,417 s on 16 vCPUs (AMD EPYC 9755).", "RPBE single points on 4 structures in the DFT code, with a search for lower electronic states (76 atoms): 1,423 s on 16 vCPUs (AMD EPYC 9755).", "HSE06-D3(BJ) single points on 4 structures in the DFT code, with a search for lower electronic states (76 atoms): 107 s on one H100.", "r²SCAN+rVV10 force constants by finite differences in the DFT code, 5 runs (71 to 76 atoms): 1,463 to 5,668 s each on 16 vCPUs (AMD EPYC 9755, Intel Xeon Platinum 8259CL).", "r²SCAN+rVV10 force constants by finite differences in the DFT code, 2 runs (1 to 5 atoms): 93 to 100 s each on 8 vCPUs (AMD EPYC).", "search for open lines to the bond with the learned potential PET-MAD and D3(BJ) (76 atoms): 733 s on 16 vCPUs (AMD EPYC).", "r²SCAN+rVV10 search for a direct attack in the DFT code, with the learned potential PET-MAD choosing the steps, 5 runs (76 atoms): 5,240 to 10,103 s each on 16 vCPUs (AMD EPYC, Intel Xeon)."]}